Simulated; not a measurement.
{"formula": "C8H24As6BiN2RbS12", "space_group": "R-3", "property": "effective masses", "method": {"name": "r²SCAN+rVV10 without spin–orbit coupling or phonons, as the bare bands' conductivity masses, averaged over each edge's carriers at 300 K", "program": "The DFT code and BoltzTraP2 26.3.1"}, "notes": ["A carrier's mass is the harmonic mean over directions.", "The distance to the next band is the least at one k-point, among the states within 0.1 eV of the edge.", "Spin–orbit coupling on its heavy atoms can change the masses markedly.", "Values are capped at 50 mₑ. A heavier mass is only rough, and the interpolation's noise can make it far too light.", "Coordinates of k are in the reciprocal axes of the conventional cell.", "The remaining notes are on the crystal's structure and ground state.", "Without spin–orbit coupling, the gap in r²SCAN+rVV10 of a compound of Pb, Bi or Po can be far wider than the real one, as it is in PbTe and Bi₂Te₃.", "With spin–orbit coupling a gap in r²SCAN+rVV10 is usually too narrow, so it needn't be nearer the real one than the gap without."], "caution": "Some of these results are doubtful; see the notes after them.", "values": {"electron_mass_mₑ": 0.69, "electron_masses_by_direction_mₑ": {"in the ab plane": 0.49, "along c": 4.3}, "electron_density_of_states_mass_mₑ": 0.84, "effective_density_of_conduction_states_at_300_K_per_cm3": 1.9e+19, "conduction_bottom_at": "zone-boundary point k = (0, 0, 1.5)", "distance_to_the_next_conduction_band_eV": 0.38, "hole_mass_mₑ": 5.5, "hole_masses_by_direction_mₑ": {"in the ab plane": 3.8, "along c": "over 50"}, "hole_density_of_states_mass_mₑ": 9.7, "effective_density_of_valence_states_at_300_K_per_cm3": 7.6e+20, "valence_top_at": "zone-boundary point k = (0, 0.5, 1)", "distance_to_the_next_valence_band_eV": 0.21}, "structure": {"cell": {"a": 9.759, "c": 27.915}, "sites": [["Rb", "3a", 0, 0, 0], ["Bi", "3b", 0, 0, 0.5], ["C", "6c", 0, 0, 0.2565], ["C", "18f", 0.0317, 0.1574, 0.672], ["As", "18f", 0.0467, 0.2174, 0.1395], ["N", "6c", 0, 0, 0.3101], ["H", "18f", 0.0212, 0.1149, 0.2442], ["H", "18f", 0.021, 0.153, 0.6332], ["H", "18f", 0.0522, 0.8154, 0.3108], ["H", "18f", 0.088, 0.5725, 0.3495], ["S", "18f", 0.0202, 0.2462, 0.4412], ["S", "18f", 0.048, 0.2308, 0.903]], "relaxed_in": "r²SCAN+rVV10", "starting_structure": "a calculated one from the Materials Project"}, "ground_state": {"method": "r²SCAN+rVV10", "program": "dft", "energy_above_hull_meV_per_atom": 51, "magnetic_order": "none"}, "notes_on_the_results": {"notes": ["Holes, whose edge lies at the zone-boundary point k = (0, 0.5, 1): 3.75 mₑ in the ab plane and 67 along c, with a harmonic mean of 5.48. Their density-of-states mass, with all bands and valleys, is 9.68 mₑ. At the edge's own wavevector, the next band lies 0.33 eV lower. Among the states within 0.1 eV of the edge, that vertical distance falls to about 0.21 eV."], "on_the_method": {"known_error": "We have no test on bands as narrow as its holes', whose masses depend strongly on the functional, and whose real carriers often hop as small polarons."}}, "run_times": {"this_property": ["r²SCAN+rVV10 single point with band energies, 6 runs (54 atoms, 16 k-points): from 8 s (bands at 1 k-point) to 2.2 min (bands at 320 k-points) on 16 vCPUs (AMD EPYC), summing to 5.3 min.", "BoltzTraP2, band interpolation and Boltzmann transport (54 atoms, 5 bands, 296 irreducible k-points): 4 s on 4 vCPUs (AMD EPYC).", "Together these used 85 vCPU-minutes."]}}